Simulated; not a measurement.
{"formula": "Nb7Ni6", "space_group": "R-3m", "property": "plasma frequency and Fermi velocity", "method": {"name": "r²SCAN", "program": "The DFT code and BoltzTraP2 26.3.1", "known_error": "In our tests on 28 metals, its plasma frequencies missed the measured ones by 13% in the median and were mostly too high, most of all in the magnets Fe and FeSn, at 1.7 and 2.6 times the measured."}, "notes": ["BoltzTraP2 interpolated the bands from 2317 irreducible k-points. The sums over the Fermi surface are at 300 K, without spin–orbit coupling. The plasma frequency is Drude's, unscreened. All electrons are taken to have one mean free path λ, which isn't calculated. Correlations that make electrons heavier are left out.", "These are the figures of the magnetic order that is given, and can change much with that order."], "caution": "The crystal's structure or ground state is in some doubt; see the notes after the results.", "structure": {"cell": {"a": 4.903, "c": 26.81}, "sites": [["Nb", "3a", 0, 0, 0], ["Nb", "6c", 0, 0, 0.1642], ["Nb", "6c", 0, 0, 0.3468], ["Nb", "6c", 0, 0, 0.4513], ["Ni", "18h", 0.1637, 0.8363, 0.745]], "relaxed_in": "r²SCAN", "starting_structure": "a calculated one from the Materials Project"}, "values": {"plasma_frequency_eV": 2.81, "rms_fermi_velocity_1e5_m_per_s": 2.07, "resistivity_times_mean_free_path_1e-16_ohm_m2": 14.5, "lowest_plasma_frequency_eV": 2.62, "highest_plasma_frequency_eV": 3.16, "resistivity_times_mean_free_path_along_best_axis_1e-16_ohm_m2": 12.2, "resistivity_times_mean_free_path_along_worst_axis_1e-16_ohm_m2": 16.0, "spin_polarisation_of_current_percent": 2}, "ground_state": {"method": "r²SCAN", "program": "dft", "energy_above_hull_meV_per_atom": 0, "magnetic_order": "ferromagnetic", "kind_of_order_is_decided_in_this_method": false}, "notes_on_the_results": {"notes": ["The plasma frequency is 2.62 eV in the ab plane and 3.16 along c, with a root mean square of 2.81.", "The resistivity times λ is 16.0 × 10⁻¹⁶ Ω m² in the ab plane and 12.2 along c, with a harmonic mean of 14.5.", "The mean plasma frequency is 2.01 eV for the majority spin and 1.97 eV for the minority spin, which add in squares. In these sums the two spins have 0.37 and 0.64 states per eV and atom, with root-mean-square velocities of 2.43 and 1.83 × 10⁵ m/s. With one relaxation time, the current's spin polarisation is 2%, in favour of the majority spin.", "The remaining notes are on the crystal's structure and ground state.", "The magnetic order is undecided, since the lowest states are too close to rank with confidence. DFT often gives a metal weak moments that the real one lacks, so this one's may not be real."]}, "run_times": {"this_property": ["r²SCAN single point with band energies, 16 runs (13 atoms, 512 k-points, spin-polarised): from 74 s (bands at 50 k-points) to 2.6 min (bands at 386 k-points) on 16 vCPUs, summing to 30 min.", "BoltzTraP2, band interpolation and Boltzmann transport, 5 runs (13 atoms, 18 bands): from 5 s (50 irreducible k-points) to 40 s (2,317 irreducible k-points) on 4 vCPUs (AMD EPYC), summing to 67 s.", "Together these used 8.2 vCPU-hours."]}}